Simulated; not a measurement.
{"formula": "Pd5Bi2Sb2", "space_group": "C2/m", "property": "band gap", "method": {"name": "HSE06, without phonons or spin–orbit coupling, but for the values that name the coupling", "program": "dft", "known_error": "In our tests HSE06 closed several narrow gaps, of up to 0.3 eV, and an optical one of 0.75 eV. A zero can also be false where the real crystal has a lower symmetry."}, "caution": "The crystal's structure or ground state is in some doubt; see the notes after the results.", "values": {"band_gap_eV": 0.0, "band_gap_with_spin_orbit_eV": 0.0}, "structure": {"cell": {"a": 14.669, "b": 3.42, "c": 8.104, "beta": 118.38}, "sites": [["Pd", "2a", 0, 0, 0], ["Pd", "4i", 0.1365, 0, 0.7389], ["Pd", "4i", 0.2158, 0, 0.3266], ["Bi", "4i", 0.4224, 0, 0.6042], ["Sb", "4i", 0.346, 0, 0.9737]], "relaxed_in": "r²SCAN", "starting_structure": "a calculated one from the Alexandria database"}, "ground_state": {"method": "r²SCAN", "program": "dft", "energy_above_hull_meV_per_atom": 134, "band_gap_eV": 0.0, "band_gap_with_spin_orbit_eV": 0.0, "magnetic_order": "none"}, "notes_on_the_results": {"notes": ["When HSE06 is made self-consistent with spin–orbit coupling, there is still no gap.", "The remaining notes are on the crystal's structure and ground state.", "Started from a learned potential's guess instead, DFT relaxes the crystal into another form, with space group C2/m and 20.64 Å³ per atom, which is 36 meV per atom lower, and which the energy above the hull doesn't count."]}, "run_times": {"this_property": ["HSE06 single point with band energies (9 atoms, 108 k-points, bands at 9 k-points): 55 s on 16 vCPUs (Intel Xeon).", "r²SCAN+SOC single point with band energies (9 atoms, 160 k-points, with a search for the band edges over many further k-points): 38 s on 16 vCPUs (Intel Xeon).", "HSE06+SOC single point with band energies (9 atoms, 108 k-points, bands at 5 k-points): 9.0 min on 32 vCPUs (Intel Xeon).", "Together these used 5.2 vCPU-hours."]}}